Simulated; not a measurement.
{"formula": "Au2InSb", "space_group": "R-3m", "property": "orbital make-up of the electronic states", "method": {"name": "r²SCAN, with Löwdin's projections of the states", "program": "our DFT code", "known_error": "In our tests on 61 crystals, our DFT code and VASP agreed within 0.05 eV on a centre and 1 point on a share nine times in ten, but another choice of orbitals often changes a share by 10 to 60% of itself, and typically moves a centre by 0.1 eV, or by 0.3 for an early metal's d and 0.7 for a metal's p."}, "notes": ["Our DFT code projects the states on free atoms' orbitals, made orthogonal by Löwdin's method, and our own script averages over energy, so counts and shares are approximate.", "A shell's centre is the mean energy of the middle 80% of its filled states, over all its element's atoms, and its marks are the means around their 10% and 90% points. Its count includes its share of the bonds, so a formally empty shell has one too.", "Energies are from the Fermi level, and states are counted down to −12 eV, or −17 for In 5s, In 5p, Sb 5s and Sb 5p. A shell may have gaps between its marks, so its centre is a mean and needn't be a level. Weight in a distant band can pull a mark far out, and the centre too.", "Densities of states are of both spins, and are converged to about 5%, except beside narrow peaks and in dips. Those at the Fermi level are averaged over about 0.1 eV, so beside a steep edge they take in its tail.", "The rest of the states lies in shells that aren't named, such as most elements' outer s, or in no orbital, as between the atoms. Most metals' empty p shells aren't projected on, so their neighbours' counts and shares take in part of that weight.", "These states are calculated without spin–orbit coupling, which would split Au 5d, In 5p and Sb 5p."], "values": {"filled_shells": {"Au 5d": {"electrons_per_atom": 9.6, "centre_eV": -4.75, "lower_mark_eV": -5.8, "upper_mark_eV": -3.6}, "In 5s": {"electrons_per_atom": 1.5, "centre_eV": -5.19, "lower_mark_eV": -7.7, "upper_mark_eV": -1.0}, "In 5p": {"electrons_per_atom": 1.9, "centre_eV": -3.58, "lower_mark_eV": -7.7, "upper_mark_eV": -0.5}, "Sb 5s": {"electrons_per_atom": 1.8, "centre_eV": -9.21, "lower_mark_eV": -11.0, "upper_mark_eV": -2.4}, "Sb 5p": {"electrons_per_atom": 3.3, "centre_eV": -3.47, "lower_mark_eV": -6.4, "upper_mark_eV": -0.4}}, "states_at_the_fermi_level_per_eV_per_atom": 0.44, "mean_states_per_eV_per_atom_in_ranges_from_the_fermi_level": {"−1.5 to 0 eV": 0.41, "−0.3 to 0 eV": 0.46, "0 to 0.3 eV": 0.46, "0 to 1.5 eV": 0.4}, "shares_at_the_fermi_level_percent": {"Sb 5p": 45, "In 5p": 23, "Au 5d": 12, "In 5s": 6, "Sb 5s": 2, "the rest": 12}, "states_at_the_fermi_level_per_eV_per_atom_of_its_element": {"Au 5d": 0.11, "In 5s": 0.11, "In 5p": 0.4, "Sb 5s": 0.038, "Sb 5p": 0.8}}, "structure": {"cell": {"a": 4.107, "c": 18.857}, "sites": [["Au", "6c", 0, 0, 0.2502], ["In", "3a", 0, 0, 0], ["Sb", "3b", 0, 0, 0.5]], "relaxed_in": "r²SCAN", "starting_structure": "a calculated one from the Alexandria database"}, "ground_state": {"method": "r²SCAN", "program": "our DFT code", "energy_above_hull_meV_per_atom": 66, "magnetic_order": "none"}, "notes_on_the_results": {"notes": ["Within 1.5 eV of the Fermi level the density of states, per eV and atom and averaged over about 0.1 eV, is highest (0.47) at +0.35 eV. Within 1.5 eV of the Fermi level it is lowest (0.33) at +0.80 eV.", "The remaining notes are on the crystal's structure and ground state.", "The crystal lies 66 meV per atom above another structure of this formula, one built by analogy with a form of Pt₂InSb, in space group P-6m2."]}, "run_times": {"this_property": ["Our DFT code, r²SCAN single point with density of states (4 atoms, 10×10×10 k-mesh, 19×19×19 k-mesh for the density of states): 13 s on 16 vCPUs (Intel Xeon)."]}}